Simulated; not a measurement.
{"formula": "BaYCuTeS2", "space_group": "Cmcm", "property": "lattice thermal conductivity", "of": {"temperature_K": 300}, "method": {"name": "harmonic phonons by finite displacements in r²SCAN+rVV10", "program": "Our DFT code for the forces and phonopy 4.13 for the interpolation, with our own scripts for the force constants and sums", "known_error": "In our tests of r²SCAN, 11 of 136 crystals with a measured structure had an imaginary mode, and in 7 crystals whose lowest mode was at 20i to 73i cm⁻¹, VASP's lay within 9 cm⁻¹ of it."}, "notes": ["Wavevectors q are in the reciprocal axes of the conventional cell. After ≡ comes the shortest equivalent one.", "The values leave out spin–orbit coupling.", "The remaining notes are on the crystal's structure and ground state.", "r²SCAN+rVV10 puts Cu's and Ag's filled d levels too high, so such a compound's gap is typically 0.6 to 1.1 eV too narrow, and can close."], "structure": {"cell": {"a": 4.093, "b": 14.381, "c": 10.97}, "sites": [["Ba", "4c", 0, 0.2197, 0.25], ["Y", "4a", 0, 0, 0], ["Cu", "4c", 0, 0.5239, 0.25], ["Te", "4c", 0, 0.9099, 0.25], ["S", "8f", 0, 0.3838, 0.5758]], "relaxed_in": "r²SCAN+rVV10", "starting_structure": "a calculated one from the Open Quantum Materials Database"}, "values": {"conductivity_W_per_m_K": null}, "ground_state": {"method": "r²SCAN+rVV10", "program": "our DFT code", "energy_above_hull_meV_per_atom": 66, "magnetic_order": "none"}, "notes_on_the_results": {"notes": ["No conductivity was calculated, since the Boltzmann equation needs every phonon to be real.", "There are imaginary modes at 2 of the 6 wavevectors that were calculated. The lowest calculated mode is 27i cm⁻¹ at the zone-boundary point q = (1, 0, 0) ≡ (0, 1, 0). It has 30% of its kinetic energy on Ba, 25% on Te, 18% on Y, 14% on S and 12% on Cu, and moves the atoms mostly along c. So the crystal would distort at 0 K, unless zero-point motion prevents it. Heat can make such a structure stable, which harmonic phonons can't show."]}, "run_times": {"this_property": ["Our DFT code, r²SCAN+rVV10 single point, 56 runs: from 14 s (12 atoms, 192 k-points) to 69 s (24 atoms, 96 k-points) on 16 vCPUs (AMD EPYC), summing to 39 min.", "Our DFT code, r²SCAN DFPT permittivity and Born charges with their ground state (12 atoms, 80 k-points, further k-points of its own for the field's response): 47 s on 16 vCPUs (AMD EPYC).", "phonopy, phonon spectrum and thermal properties from given force constants (12 atoms): 5 s on 4 vCPUs (Intel Xeon).", "phonopy, phonon density of states from given force constants (12 atoms): 2 s on 4 vCPUs (Intel Xeon).", "Together these used 11 vCPU-hours."]}}